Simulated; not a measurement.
{"formula": "Hf2TiO6", "space_group": "P4_2/mnm", "property": "pair of antisites", "of": {"defect": "Hf and Ti on each other's sites", "charge": 0}, "method": {"name": "r²SCAN supercell, relaxed in a fixed cell", "program": "dft", "known_error": "It wasn't checked against measurement; in our tests larger cells changed it by up to 0.52 eV, and may change it by more where the two atoms aren't neighbours or leave their sites."}, "notes": ["Two nearby atoms of unlike elements, from among Hf and Ti, were exchanged in a supercell of 90 atoms that repeats every 10.5 Å, and all atoms were relaxed in the fixed cell.", "Only the neutral defect was calculated, though in a crystal with a gap a charged one may cost less.", "The values leave out spin–orbit coupling.", "The remaining notes are on the crystal's structure and ground state.", "In a wide-gap oxide of Ti, V, Nb, Ta, Mo or W, the gap in r²SCAN is typically 0 to 15% below the measured edge of absorption, by our tests."], "values": {"energy_to_exchange_two_nearby_atoms_eV": 0.01}, "structure": {"cell": {"a": 4.756, "c": 9.4}, "sites": [["Hf", "4e", 0, 0, 0.3329], ["Ti", "2a", 0, 0, 0], ["O", "4f", 0.2956, 0.2956, 0], ["O", "8j", 0.3089, 0.3089, 0.3411]], "relaxed_in": "r²SCAN", "starting_structure": "a calculated one from the Alexandria database"}, "ground_state": {"method": "r²SCAN", "program": "dft", "energy_above_hull_meV_per_atom": 50, "magnetic_order": "none"}, "notes_on_the_results": {"notes": ["The pair is Hf–Ti (3.13 Å), whose exchange takes 0.01 eV.", "The mean distance to the atoms that were nearest to each site goes from 2.08 to 1.99 Å with Ti on Hf's site (6 O) and from 1.98 to 2.08 Å with Hf on Ti's site (6 O).", "The crystal's gap in r²SCAN is 3.07 eV, and the swap leaves no level deep in it, and no free electrons or holes.", "A learned potential (PET-OMat) gave DFT its first guess, and found no other low minimum by pushing the atoms around this pair, leaving aside any in which it goes back."]}, "run_times": {"this_property": ["The learned potential PET-OMat, relaxations of a supercell with an antisite pair (90 atoms, 1 defect position): 60 s on 16 vCPUs (AMD EPYC).", "r²SCAN relaxation in a fixed cell, 2 runs (90 atoms, 8 k-points): 72 s (6 steps) and 91 s (5 steps) on 16 vCPUs (Intel Xeon).", "r²SCAN single point, 3 runs (90 atoms): from 63 s (8 k-points, spin-polarised) to 1.9 min (18 k-points) on 16 vCPUs (Intel Xeon), summing to 4.5 min.", "r²SCAN single point, 2 runs (18 atoms): 15 s (90 k-points) and 18 s (40 k-points) on 4 vCPUs.", "Together these used 2.2 vCPU-hours.", "Its runs, timed or not, include those on the perfect crystal."]}}